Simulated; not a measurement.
{"formula": "Mg2SiS4", "space_group": "Pnma", "property": "Seebeck coefficient against doping and temperature", "of": {"carriers": "electrons"}, "method": {"name": "Boltzmann equation at a constant relaxation time, on HSE06's bands with spin–orbit coupling, as our own script fitted them to its levels and r²SCAN's", "program": "The DFT code and BoltzTraP2 26.3.1", "known_error": "In our only tests with gaps over 1 eV in r²SCAN, on three oxides and TiCoSb, whose gaps reach 2.2 eV, it fell short of all 14 measured coefficients, typically by a third. Our checks add no k-points between the lines that a note describes, so a value can occasionally be off by several times what they show, above all where many bands cross near an edge, as in a supercell."}, "notes": ["Each mass is that of one parabolic band with as many electrons and the same conductivity or Seebeck coefficient.", "The values without an axis are for grains of all orientations side by side.", "While one sign of carrier conducts, the coefficient depends on how the relaxation time changes with energy, and not on its length. The second set of values has scattering in proportion to the density of states, which in doped crystals missed measurements by more, nearly always falling short, and sometimes had the wrong sign.", "Doping only moves the Fermi level in the static crystal's bands, which is crude at 10²¹ per cm³. Phonon drag and polarons are left out, and whether the crystal can be so doped or so heated isn't calculated.", "The remaining notes are on the crystal's structure and ground state.", "The gap in r²SCAN is typically 20 to 30% too narrow, by our tests."], "structure": {"cell": {"a": 12.722, "b": 7.434, "c": 5.926}, "sites": [["Mg", "4a", 0, 0, 0], ["Mg", "4c", 0.2312, 0.25, 0.4927], ["Si", "4c", 0.4105, 0.25, 0.9059], ["S", "4c", 0.065, 0.25, 0.739], ["S", "4c", 0.4078, 0.25, 0.2611], ["S", "8d", 0.1661, 0.5242, 0.2533]], "relaxed_in": "r²SCAN", "starting_structure": "a calculated one from the Materials Project"}, "values": {"net_doping_per_cm3": [1e+18, 1e+19, 1e+20, 1e+21], "seebeck_coefficient_microvolt_per_K": {"300 K": [-408, -217, -71, -36], "600 K": [-504, -308, -140, -67], "900 K": [-575, -378, -201, -92]}, "seebeck_coefficient_with_scattering_by_density_of_states_microvolt_per_K": {"300 K": [-362, -175, -42, 2], "600 K": [-447, -252, -78, -1], "900 K": [-496, -299, -114, -9]}, "seebeck_coefficient_by_axis_microvolt_per_K": {"a": {"300 K": [-407, -216, -71, -23], "600 K": [-500, -304, -132, -43], "900 K": [-560, -364, -182, -62]}, "b": {"300 K": [-408, -217, -71, -41], "600 K": [-505, -310, -141, -74], "900 K": [-578, -382, -206, -101]}, "c": {"300 K": [-408, -217, -73, -41], "600 K": [-512, -317, -157, -81], "900 K": [-601, -405, -233, -112]}}, "conductivity_over_relaxation_time_1e18_per_ohm_m_s": {"300 K": [0.062, 0.61, 5.8, 42], "600 K": [0.059, 0.59, 5.6, 40], "900 K": [0.055, 0.54, 5.1, 38]}, "conductivity_over_relaxation_time_by_axis_1e18_per_ohm_m_s": {"a": {"300 K": [0.076, 0.75, 7.1, 38], "600 K": [0.071, 0.71, 6.6, 35], "900 K": [0.063, 0.63, 5.8, 32]}, "b": {"300 K": [0.087, 0.86, 8.2, 62], "600 K": [0.083, 0.83, 7.9, 60], "900 K": [0.077, 0.77, 7.4, 57]}, "c": {"300 K": [0.023, 0.23, 2.2, 27], "600 K": [0.023, 0.23, 2.2, 25], "900 K": [0.023, 0.23, 2.3, 23]}}, "fermi_level_above_the_conduction_band_bottom_eV": {"300 K": [-0.06, 0.01, 0.14, 0.44], "600 K": [-0.17, -0.05, 0.12, 0.42], "900 K": [-0.31, -0.13, 0.08, 0.4]}, "conductivity_mass_in_electron_masses": {"300 K": [0.46, 0.46, 0.48, 0.67], "600 K": [0.48, 0.48, 0.51, 0.71], "900 K": [0.52, 0.52, 0.55, 0.75]}, "seebeck_mass_in_electron_masses": {"300 K": [0.51, 0.51, 0.53, 1.2], "600 K": [0.54, 0.54, 0.59, 1.1], "900 K": [0.63, 0.63, 0.7, 1.1]}, "highest_power_factor_over_relaxation_time_1e10_W_per_m_K2_s": {"300 K": 6.0, "600 K": 18, "900 K": 33}, "doping_at_that_power_factor_per_cm3": {"300 K": 7e+20, "600 K": 8e+20, "900 K": 8e+20}, "seebeck_coefficient_at_that_power_factor_microvolt_per_K": {"300 K": -44, "600 K": -75, "900 K": -104}, "with_a_coefficient_of_at_least_100_microvolt_per_K": {"highest_power_factor_over_relaxation_time_1e10_W_per_m_K2_s": {"300 K": 3.4, "600 K": 14}, "doping_at_that_power_factor_per_cm3": {"300 K": 3e+19, "600 K": 3e+20}, "seebeck_coefficient_at_that_power_factor_microvolt_per_K": {"300 K": -134, "600 K": -100}}, "gap_of_these_bands_eV": 4.03}, "ground_state": {"method": "r²SCAN", "program": "dft", "energy_above_hull_meV_per_atom": 0, "magnetic_order": "none"}, "notes_on_the_results": {"notes": ["The bands are r²SCAN's, corrected by a fit to HSE06's own levels at 35 k-points. Near the edges the fit misses a point that is left out of it by about 6 meV, on average.", "The bands have a gap of 4.03 eV, against a gap of 3.46 eV in r²SCAN with spin–orbit coupling.", "The sums count the calculated bands' states within 1.2 eV of the band edges, with BoltzTraP2's limit on the Fermi function's argument (fd._FD_XMAX) set to 60. For the second set, our script finds the mean squared velocity at each energy in bins of 0.005 meV, on up to eight randomly shifted k-meshes.", "BoltzTraP2 interpolated the bands from 231 k-points that symmetry leaves distinct, and misses further points near the edges by about 2 meV. The crystal's lattice planes lie up to 12.7 Å apart, so each k-point near a band edge was put on a line of 12 across the zone, at right angles to those planes. As a check, the sums were repeated with lines of half as many, and with a Fourier series that is smoother from one line to the next, each time with other random shifts. That changes the given tables of Seebeck coefficients and conductivities by 5% or less, with a coefficient's size taken as at least 86 μV/K and at most 500.", "The highest power factor is sought among the dopings of 10¹⁷ to 10²¹ per cm³ that give the coefficient the carriers' own sign, and leave the Fermi level within 0.5 eV of the gap. At 300 and 600 K its coefficient is under 100 μV/K in size, so the carriers' own conduction of heat would leave a poor thermoelectric."]}, "run_times": {"this_property": ["r²SCAN+SOC single point with band energies, 4 runs (28 atoms, 16 k-points): from 14 s (bands at 5 k-points) to 67 s (bands at 66 k-points) on 16 vCPUs (AMD EPYC), summing to 2.5 min.", "Gaussian-process model of a hybrid's correction to the bands, 3 runs: 2 s each on 4 vCPUs (AMD EPYC), summing to 6 s.", "HSE06+SOC single point with band energies, 4 runs (28 atoms, 8 k-points, light settings): from 82 s (bands at 6 k-points) to 1.9 min (bands at 9 k-points) on 32 vCPUs (AMD EPYC), summing to 6.7 min.", "r²SCAN+SOC single point with band energies, 2 runs (28 atoms, 16 k-points): 2.5 min (bands at 71 k-points) and 4.4 min (bands at 72 k-points) on 16 vCPUs (Intel Xeon).", "BoltzTraP2, band interpolation and Boltzmann transport, 3 runs (28 atoms, 22 bands): from 21 s (231 irreducible k-points) to 25 s (168 irreducible k-points) on 4 vCPUs (AMD EPYC), summing to 70 s.", "Together these used 6.2 vCPU-hours."]}}